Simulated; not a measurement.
{"material": "amorphous Ga₂Si₂O₇ on Si", "family": "amorphous insulators on silicon, germanium and other cubic channels", "design": {"channel": "Si", "host": "Ga", "guest": "Si", "share": 0.5, "nitrogen": 0}, "what": "one periodic stack of amorphous Ga₂Si₂O₇ and Si(001), with two interfaces", "formula": "Ga24O100Si112", "method": "A stack is periodic, with two abrupt interfaces on Si(001), and has no native oxide, interlayer, hydrogen or fixed charge. The insulator has just enough extra anions to take the electrons of the faces' cut bonds. The insulator was melted and quenched between the faces by the learned potential PET-MAD, with every mass set to 25 u, under restraints that keep the channel whole, its back bonds free of anions, the anions apart and the film unpolarised. Then r²SCAN relaxed it for up to about eight steps at one k-point, with the channel's inner planes held, and lined up the two sides by the potentials at their atoms. The insulator's edges are medians over 6 cells of the glass alone, which PET-MAD quenched and r²SCAN relaxed. They are from PBE0 with 1/ε∞ of exact exchange, in one snapshot of PET-MAD's zero-point and 300 K vibrations. The channel's edges are HSE06's at r²SCAN's lattice, with the valence edge raised as spin–orbit coupling raises r²SCAN's. The code is our DFT code, but for the channel's lattice and spin–orbit shift and the glass's ε∞, which are VASP's.", "check_against_measurements": {"summary": "This method failed its check, against internal photoemission from one group on 12 channels and photoemission from seven groups on silicon. Between channels, a change in the insulator's conduction edge over the channel's valence edge was 0.68 eV off (root mean square), where 0.5 was allowed and predicting no change gives 0.70. A change of insulator was 0.69 eV off for electrons, against 0.64, and 0.87 for holes, against 0.92. Without silica, both were about twice as far off as predicting no change. Against internal photoemission, the conduction edges of insulators other than silica lay 0.5 eV too low on silicon, on average, and 0.5 eV too high on germanium. Barriers for holes were 0.7 eV too high on average, and Al₂O₃'s and HfO₂'s on silicon 0.9 to 2.3 eV too high. Nine of the alloy channels weren't compared, SiGe among them. The channel's gap, which the barrier for electrons subtracts, is unchecked, as are the density, the permittivity and the bonds.", "properties": {}}, "caveats": ["The potential feels no long-range field, and it sets where the ions near the interface end up, and so the interface's dipole. Melting eight pairs again in r²SCAN moved their mean barriers by up to 0.7 eV, and the standard errors leave that out.", "A stack has a gap if r²SCAN gives it over 0.3 eV at its one k-point. The others are averaged in, and the mean is unsound if they are the majority.", "By our own rule, a cell is partly crystallised if its cations' strongest Bragg peak is over half a perfect crystal's. Glassy ones have 0.15 to 0.4 of it, and some lie between.", "The hybrid's gaps of these glasses can miss those of real films by about 2 eV either way. Silica's is 9.9 eV against a measured 8.9 (Afanas'ev and Stesmans, 2000)."], "against_photoemission": "This very pair wasn't compared. In the check's Si₀.₆Hf₀.₄O₂ on Si, the insulator's conduction edge over the channel's valence edge is 0.28 eV above one group's measured value, and the barrier for holes is 1.22 eV above one group's measured value. In the check's SiO₂ on Si, the insulator's conduction edge over the channel's valence edge is 0.11 eV below the median of 3 series of measurements (whose values span 0.2 eV), and the barrier for holes is 1.13 eV above the median of 5 series of measurements (whose values span 0.5 eV). This design may miss by another amount.", "this_stack": {"electron_barrier_ev": null, "hole_barrier_ev": null, "r2scan_gap_at_one_k_point_ev": 0.173}, "mean_of_all_stacks": {"electron_barrier_ev": null, "hole_barrier_ev": null, "percent_with_a_gap": 40.0}, "partly_crystallised": false, "strongest_bragg_peak_of_the_cations": 0.261, "mean_atom_of_the_channel_faces": {"bonds_to_insulator_anions": 2.0, "bonds_to_insulator_cations": 0.0, "bonds_along_the_face": 0.0, "share_with_under_four_bonds": 0.0}, "largest_force_left_ev_angstrom": 0.091, "quench_ps": 14.1, "structure_from_learned_potential": {"lattice_angstrom": [[10.88, 0.0, 0.0], [0.0, 10.88, 0.0], [0.0, 0.0, 32.545]], "sites_fractional": [["Si", 0.979, 0.9565, 0.4238], ["Si", 0.2659, 0.2717, 0.4185], ["Si", 0.9904, 0.4783, 0.4147], ["Si", 0.2666, 0.7591, 0.4188], ["Si", 0.4794, 0.965, 0.4217], ["Si", 0.7607, 0.2972, 0.4235], ["Si", 0.4701, 0.4764, 0.4184], ["Si", 0.7814, 0.742, 0.4233], ["Si", 0.1298, 0.3706, 0.3737], ["Si", 0.376, 0.1189, 0.3805], ["Si", 0.1224, 0.8688, 0.3774], ["Si", 0.3694, 0.6185, 0.3762], ["Si", 0.6185, 0.3777, 0.3757], ["Si", 0.8654, 0.119, 0.3866], ["Si", 0.6317, 0.8612, 0.3823], ["Si", 0.8816, 0.6219, 0.3741], ["Si", 0.9938, 0.2403, 0.3375], ["Si", 0.2481, 0.9999, 0.3362], ["Si", 0.002, 0.7492, 0.3334], ["Si", 0.2482, 0.4991, 0.3329], ["Si", 0.4978, 0.2444, 0.3357], ["Si", 0.7475, 0.9976, 0.3388], ["Si", 0.5013, 0.747, 0.3367], ["Si", 0.748, 0.5005, 0.3341], ["Si", 0.125, 0.125, 0.2925], ["Si", 0.375, 0.375, 0.2925], ["Si", 0.125, 0.625, 0.2925], ["Si", 0.375, 0.875, 0.2925], ["Si", 0.625, 0.125, 0.2925], ["Si", 0.875, 0.375, 0.2925], ["Si", 0.625, 0.625, 0.2925], ["Si", 0.875, 0.875, 0.2925], ["Si", 0.0, 0.0, 0.2507], ["Si", 0.25, 0.25, 0.2507], ["Si", 0.0, 0.5, 0.2507], ["Si", 0.25, 0.75, 0.2507], ["Si", 0.5, 0.0, 0.2507], ["Si", 0.75, 0.25, 0.2507], ["Si", 0.5, 0.5, 0.2507], ["Si", 0.75, 0.75, 0.2507], ["Si", 0.125, 0.375, 0.2089], ["Si", 0.375, 0.125, 0.2089], ["Si", 0.125, 0.875, 0.2089], ["Si", 0.375, 0.625, 0.2089], ["Si", 0.625, 0.375, 0.2089], ["Si", 0.875, 0.125, 0.2089], ["Si", 0.625, 0.875, 0.2089], ["Si", 0.875, 0.625, 0.2089], ["Si", 0.0, 0.25, 0.1671], ["Si", 0.25, 0.0, 0.1671], ["Si", 0.0, 0.75, 0.1671], ["Si", 0.25, 0.5, 0.1671], ["Si", 0.5, 0.25, 0.1671], ["Si", 0.75, 0.0, 0.1671], ["Si", 0.5, 0.75, 0.1671], ["Si", 0.75, 0.5, 0.1671], ["Si", 0.125, 0.125, 0.1254], ["Si", 0.375, 0.375, 0.1254], ["Si", 0.125, 0.625, 0.1254], ["Si", 0.375, 0.875, 0.1254], ["Si", 0.625, 0.125, 0.1254], ["Si", 0.875, 0.375, 0.1254], ["Si", 0.625, 0.625, 0.1254], ["Si", 0.875, 0.875, 0.1254], ["Si", 0.9993, 0.9974, 0.0835], ["Si", 0.2456, 0.2595, 0.0846], ["Si", 0.9936, 0.5056, 0.0823], ["Si", 0.246, 0.7574, 0.0841], ["Si", 0.495, 0.0014, 0.0847], ["Si", 0.7493, 0.2544, 0.0835], ["Si", 0.4979, 0.4985, 0.0841], ["Si", 0.7481, 0.7556, 0.0833], ["Si", 0.1223, 0.3829, 0.0412], ["Si", 0.3736, 0.1349, 0.0457], ["Si", 0.1265, 0.8809, 0.039], ["Si", 0.3686, 0.6266, 0.0457], ["Si", 0.6265, 0.3813, 0.0409], ["Si", 0.8725, 0.1232, 0.0436], ["Si", 0.616, 0.8768, 0.0425], ["Si", 0.8742, 0.6396, 0.0393], ["Si", 0.0231, 0.2247, 0.0049], ["Si", 0.2398, 0.0319, 0.0023], ["Si", 0.0127, 0.7503, 0.9943], ["Si", 0.2199, 0.5406, 0.002], ["Si", 0.5119, 0.2373, 0.0028], ["Si", 0.7159, 0.0284, 0.004], ["Si", 0.5125, 0.723, 0.0039], ["Si", 0.7303, 0.5299, 0.0002], ["O", 0.96, 0.4031, 0.9], ["O", 0.0722, 0.1745, 0.6942], ["Ga", 0.6171, 0.7915, 0.8779], ["O", 0.7652, 0.9647, 0.9626], ["Ga", 0.2797, 0.9707, 0.6403], ["O", 0.3739, 0.4417, 0.7106], ["O", 0.3711, 0.3701, 0.4322], ["O", 0.0882, 0.9076, 0.8514], ["O", 0.8196, 0.9029, 0.5342], ["O", 0.0319, 0.7102, 0.7048], ["O", 0.5767, 0.6319, 0.8779], ["O", 0.7125, 0.343, 0.4682], ["Ga", 0.0193, 0.867, 0.7934], ["O", 0.3793, 0.5217, 0.6353], ["O", 0.4908, 0.7179, 0.6011], ["O", 0.5207, 0.1232, 0.6083], ["O", 0.159, 0.4451, 0.845], ["O", 0.7504, 0.6513, 0.4608], ["Si", 0.4002, 0.803, 0.572], ["O", 0.5571, 0.4189, 0.8338], ["Si", 0.2278, 0.5719, 0.8297], ["O", 0.2248, 0.3305, 0.6546], ["O", 0.7989, 0.6756, 0.7217], ["O", 0.7421, 0.9952, 0.6057], ["O", 0.9627, 0.951, 0.7436], ["O", 0.6563, 0.0955, 0.5398], ["Ga", 0.9941, 0.0604, 0.8549], ["Ga", 0.8254, 0.0183, 0.7689], ["O", 0.56, 0.8624, 0.8273], ["O", 0.234, 0.3102, 0.9196], ["Si", 0.035, 0.5605, 0.6873], ["Si", 0.1251, 0.2176, 0.65], ["O", 0.8874, 0.1258, 0.5567], ["O", 0.6666, 0.9758, 0.7651], ["Si", 0.2096, 0.7111, 0.5137], ["O", 0.7547, 0.342, 0.6866], ["O", 0.4407, 0.443, 0.9018], ["Ga", 0.6662, 0.743, 0.6993], ["O", 0.1793, 0.5483, 0.6799], ["Ga", 0.4981, 0.0203, 0.8594], ["O", 0.254, 0.8313, 0.9102], ["O", 0.16, 0.5854, 0.5318], ["O", 0.032, 0.5179, 0.4597], ["Ga", 0.4577, 0.6006, 0.7267], ["Si", 0.544, 0.1698, 0.562], ["O", 0.9817, 0.5171, 0.7332], ["O", 0.6548, 0.0503, 0.8689], ["Ga", 0.6738, 0.5096, 0.48], ["O", 0.6795, 0.5143, 0.5353], ["O", 0.6131, 0.1312, 0.9907], ["Ga", 0.0386, 0.0106, 0.6964], ["Ga", 0.8895, 0.7656, 0.5543], ["O", 0.4257, 0.9451, 0.7652], ["Si", 0.2856, 0.9293, 0.7875], ["O", 0.9482, 0.5193, 0.6515], ["O", 0.2934, 0.8599, 0.6002], ["Ga", 0.2555, 0.1773, 0.8233], ["Si", 0.8655, 0.3627, 0.9353], ["O", 0.1959, 0.2296, 0.4602], ["O", 0.2195, 0.7153, 0.4638], ["O", 0.2889, 0.9661, 0.4977], ["Si", 0.3528, 0.3814, 0.9355], ["O", 0.1926, 0.1072, 0.6267], ["O", 0.7584, 0.3952, 0.7927], ["O", 0.7527, 0.2772, 0.921], ["O", 0.8802, 0.7874, 0.6103], ["O", 0.0587, 0.9894, 0.4652], ["O", 0.4389, 0.291, 0.9634], ["Ga", 0.1166, 0.2307, 0.5064], ["O", 0.1139, 0.8303, 0.5256], ["O", 0.9515, 0.7146, 0.7867], ["Si", 0.5658, 0.8771, 0.7776], ["O", 0.1167, 0.6412, 0.9853], ["Si", 0.8237, 0.8989, 0.6353], ["Si", 0.6103, 0.4162, 0.7874], ["Ga", 0.1274, 0.4095, 0.7845], ["Ga", 0.7638, 0.1564, 0.8847], ["Ga", 0.5913, 0.0145, 0.6423], ["O", 0.7983, 0.3706, 0.5927], ["O", 0.561, 0.2954, 0.7586], ["O", 0.3038, 0.4941, 0.9642], ["Ga", 0.1058, 0.3378, 0.8856], ["O", 0.9992, 0.2756, 0.6255], ["O", 0.9952, 0.3168, 0.7868], ["O", 0.5103, 0.0026, 0.4696], ["O", 0.8043, 0.1857, 0.7599], ["O", 0.9003, 0.9734, 0.8171], ["O", 0.9006, 0.0301, 0.9028], ["O", 0.1822, 0.9185, 0.6863], ["Ga", 0.3872, 0.3023, 0.7443], ["O", 0.1132, 0.1839, 0.8574], ["O", 0.1191, 0.0896, 0.5342], ["O", 0.6198, 0.6275, 0.9879], ["O", 0.6131, 0.5058, 0.6126], ["O", 0.273, 0.3119, 0.7871], ["O", 0.9508, 0.2837, 0.9669], ["O", 0.5719, 0.7645, 0.7463], ["Ga", 0.6855, 0.2323, 0.7187], ["Ga", 0.0164, 0.5233, 0.5145], ["O", 0.438, 0.9542, 0.6659], ["Ga", 0.1954, 0.7715, 0.7145], ["O", 0.3422, 0.7241, 0.5352], ["O", 0.3265, 0.9872, 0.9635], ["O", 0.1818, 0.8334, 0.7696], ["Si", 0.5081, 0.5966, 0.6292], ["O", 0.3728, 0.577, 0.8385], ["O", 0.1952, 0.5627, 0.781], ["Si", 0.6642, 0.4279, 0.5734], ["O", 0.5538, 0.6319, 0.6768], ["O", 0.3759, 0.8582, 0.4263], ["O", 0.5211, 0.5365, 0.4597], ["O", 0.5734, 0.3144, 0.5641], ["O", 0.025, 0.3486, 0.5318], ["Si", 0.928, 0.6592, 0.7425], ["O", 0.6955, 0.8673, 0.6628], ["O", 0.859, 0.2073, 0.8399], ["O", 0.3179, 0.8757, 0.8333], ["O", 0.5611, 0.5331, 0.7635], ["O", 0.4314, 0.7692, 0.9646], ["O", 0.9142, 0.9797, 0.6615], ["O", 0.8919, 0.367, 0.4194], ["O", 0.348, 0.165, 0.7188], ["O", 0.4872, 0.902, 0.9031], ["O", 0.2119, 0.0547, 0.7883], ["O", 0.3929, 0.1392, 0.8506], ["Si", 0.207, 0.8253, 0.8634], ["O", 0.9562, 0.8228, 0.9533], ["Si", 0.4273, 0.0027, 0.5111], ["Si", 0.3751, 0.8741, 0.9354], ["O", 0.1282, 0.1263, 0.989], ["O", 0.904, 0.6114, 0.5414], ["O", 0.3431, 0.7122, 0.7193], ["Ga", 0.9297, 0.2745, 0.572], ["Ga", 0.8609, 0.378, 0.6475], ["Si", 0.4902, 0.5211, 0.8631], ["Si", 0.8502, 0.9029, 0.9274], ["Si", 0.2904, 0.4551, 0.6678], ["Ga", 0.4529, 0.0452, 0.7128], ["O", 0.4776, 0.9099, 0.5476], ["O", 0.1665, 0.6871, 0.8531], ["O", 0.8785, 0.8512, 0.438], ["O", 0.8031, 0.4774, 0.9602], ["Si", 0.142, 0.9685, 0.5062], ["O", 0.61, 0.0987, 0.6953], ["O", 0.7686, 0.8134, 0.8994], ["Si", 0.7785, 0.0288, 0.5558], ["Si", 0.8566, 0.2829, 0.7963], ["O", 0.4273, 0.1393, 0.5323]]}, "structure_after_r2scan": {"lattice_angstrom": [[10.88, 0.0, 0.0], [0.0, 10.88, 0.0], [0.0, 0.0, 32.545]], "sites_fractional": [["Si", 0.9795, 0.9576, 0.4212], ["Si", 0.2711, 0.2724, 0.4146], ["Si", 0.9932, 0.479, 0.4115], ["Si", 0.2684, 0.7605, 0.4162], ["Si", 0.4813, 0.9659, 0.4185], ["Si", 0.7656, 0.297, 0.4204], ["Si", 0.4732, 0.4781, 0.4154], ["Si", 0.7822, 0.7429, 0.4209], ["Si", 0.1325, 0.371, 0.3716], ["Si", 0.3788, 0.1187, 0.3785], ["Si", 0.123, 0.8696, 0.3763], ["Si", 0.3709, 0.6198, 0.3747], ["Si", 0.6219, 0.3779, 0.3743], ["Si", 0.867, 0.1188, 0.3858], ["Si", 0.6335, 0.8615, 0.3811], ["Si", 0.8818, 0.6219, 0.3729], ["Si", 0.9941, 0.2408, 0.3366], ["Si", 0.2489, 0.0001, 0.3352], ["Si", 0.0023, 0.7495, 0.3326], ["Si", 0.2499, 0.5006, 0.3318], ["Si", 0.4993, 0.2459, 0.3345], ["Si", 0.749, 0.9975, 0.3379], ["Si", 0.502, 0.7485, 0.3356], ["Si", 0.7488, 0.5011, 0.3331], ["Si", 0.125, 0.125, 0.2925], ["Si", 0.375, 0.375, 0.2925], ["Si", 0.125, 0.625, 0.2925], ["Si", 0.375, 0.875, 0.2925], ["Si", 0.625, 0.125, 0.2925], ["Si", 0.875, 0.375, 0.2925], ["Si", 0.625, 0.625, 0.2925], ["Si", 0.875, 0.875, 0.2925], ["Si", 0.0, 0.0, 0.2507], ["Si", 0.25, 0.25, 0.2507], ["Si", 0.0, 0.5, 0.2507], ["Si", 0.25, 0.75, 0.2507], ["Si", 0.5, 0.0, 0.2507], ["Si", 0.75, 0.25, 0.2507], ["Si", 0.5, 0.5, 0.2507], ["Si", 0.75, 0.75, 0.2507], ["Si", 0.125, 0.375, 0.2089], ["Si", 0.375, 0.125, 0.2089], ["Si", 0.125, 0.875, 0.2089], ["Si", 0.375, 0.625, 0.2089], ["Si", 0.625, 0.375, 0.2089], ["Si", 0.875, 0.125, 0.2089], ["Si", 0.625, 0.875, 0.2089], ["Si", 0.875, 0.625, 0.2089], ["Si", 0.0, 0.25, 0.1671], ["Si", 0.25, 0.0, 0.1671], ["Si", 0.0, 0.75, 0.1671], ["Si", 0.25, 0.5, 0.1671], ["Si", 0.5, 0.25, 0.1671], ["Si", 0.75, 0.0, 0.1671], ["Si", 0.5, 0.75, 0.1671], ["Si", 0.75, 0.5, 0.1671], ["Si", 0.125, 0.125, 0.1254], ["Si", 0.375, 0.375, 0.1254], ["Si", 0.125, 0.625, 0.1254], ["Si", 0.375, 0.875, 0.1254], ["Si", 0.625, 0.125, 0.1254], ["Si", 0.875, 0.375, 0.1254], ["Si", 0.625, 0.625, 0.1254], ["Si", 0.875, 0.875, 0.1254], ["Si", 0.9997, 0.9973, 0.0829], ["Si", 0.2471, 0.2582, 0.084], ["Si", 0.9951, 0.5045, 0.082], ["Si", 0.2483, 0.7553, 0.0833], ["Si", 0.4965, 0.9999, 0.0843], ["Si", 0.7508, 0.2531, 0.083], ["Si", 0.4987, 0.4976, 0.0835], ["Si", 0.7493, 0.7546, 0.0829], ["Si", 0.1234, 0.3819, 0.0402], ["Si", 0.3759, 0.1337, 0.0448], ["Si", 0.1287, 0.8803, 0.0383], ["Si", 0.3706, 0.6249, 0.0436], ["Si", 0.6284, 0.3802, 0.04], ["Si", 0.8739, 0.1232, 0.0419], ["Si", 0.6183, 0.8757, 0.0412], ["Si", 0.8759, 0.6382, 0.0387], ["Si", 0.0269, 0.2234, 0.0032], ["Si", 0.2421, 0.031, 0.0014], ["Si", 0.016, 0.7483, 0.9942], ["Si", 0.2203, 0.5386, 0.0002], ["Si", 0.5152, 0.2356, 0.0021], ["Si", 0.7169, 0.0281, 0.0024], ["Si", 0.5179, 0.7203, 0.0024], ["Si", 0.7336, 0.5281, 0.9993], ["O", 0.9631, 0.4037, 0.8976], ["O", 0.0747, 0.1753, 0.6892], ["Ga", 0.6221, 0.7902, 0.8769], ["O", 0.7649, 0.9683, 0.9593], ["Ga", 0.286, 0.9717, 0.6372], ["O", 0.3763, 0.4382, 0.7079], ["O", 0.3751, 0.3709, 0.4289], ["O", 0.0996, 0.9092, 0.8484], ["O", 0.8145, 0.8973, 0.5344], ["O", 0.0391, 0.7088, 0.7012], ["O", 0.585, 0.6316, 0.8716], ["O", 0.7165, 0.3445, 0.4651], ["Ga", 0.0324, 0.8719, 0.7908], ["O", 0.3851, 0.5209, 0.6328], ["O", 0.4973, 0.7165, 0.5982], ["O", 0.5171, 0.1177, 0.6062], ["O", 0.1561, 0.4444, 0.8426], ["O", 0.7532, 0.653, 0.4593], ["Si", 0.406, 0.8015, 0.5687], ["O", 0.5579, 0.4157, 0.8315], ["Si", 0.231, 0.5684, 0.8277], ["O", 0.2367, 0.325, 0.6495], ["O", 0.8053, 0.6852, 0.7216], ["O", 0.7395, 0.991, 0.6054], ["O", 0.9713, 0.954, 0.7406], ["O", 0.6606, 0.0968, 0.5394], ["Ga", 0.0007, 0.0588, 0.854], ["Ga", 0.8317, 0.0149, 0.767], ["O", 0.5682, 0.8608, 0.8253], ["O", 0.2518, 0.3062, 0.9113], ["Si", 0.037, 0.5583, 0.6847], ["Si", 0.1319, 0.2171, 0.6455], ["O", 0.8916, 0.1176, 0.5579], ["O", 0.6785, 0.9578, 0.7593], ["Si", 0.2117, 0.7116, 0.5112], ["O", 0.7628, 0.3315, 0.6825], ["O", 0.4534, 0.4465, 0.9024], ["Ga", 0.6678, 0.7418, 0.6993], ["O", 0.1783, 0.5368, 0.6756], ["Ga", 0.5079, 0.0226, 0.8592], ["O", 0.2651, 0.8268, 0.9071], ["O", 0.1581, 0.587, 0.5292], ["O", 0.0343, 0.5221, 0.4565], ["Ga", 0.4595, 0.5997, 0.7245], ["Si", 0.5446, 0.1682, 0.5605], ["O", 0.9831, 0.5199, 0.7307], ["O", 0.6648, 0.0587, 0.8603], ["Ga", 0.6754, 0.51, 0.4767], ["O", 0.678, 0.5104, 0.5324], ["O", 0.6139, 0.1294, 0.987], ["Ga", 0.0424, 0.0115, 0.6925], ["Ga", 0.8733, 0.7544, 0.5536], ["O", 0.4338, 0.9457, 0.7631], ["Si", 0.2944, 0.9305, 0.7859], ["O", 0.9457, 0.5194, 0.6496], ["O", 0.3023, 0.8615, 0.5974], ["Ga", 0.2593, 0.1763, 0.823], ["Si", 0.8709, 0.362, 0.9342], ["O", 0.2011, 0.2281, 0.4563], ["O", 0.2241, 0.7147, 0.4615], ["O", 0.292, 0.9702, 0.494], ["Si", 0.3596, 0.3805, 0.934], ["O", 0.1956, 0.1044, 0.6223], ["O", 0.76, 0.3914, 0.7897], ["O", 0.7591, 0.2765, 0.9185], ["O", 0.8615, 0.7747, 0.6095], ["O", 0.0588, 0.992, 0.463], ["O", 0.4417, 0.2896, 0.9621], ["Ga", 0.1226, 0.231, 0.5023], ["O", 0.1209, 0.8328, 0.5228], ["O", 0.9667, 0.7193, 0.7838], ["Si", 0.5714, 0.8718, 0.7761], ["O", 0.1181, 0.6397, 0.9821], ["Si", 0.8204, 0.8926, 0.6347], ["Si", 0.6119, 0.4127, 0.7856], ["Ga", 0.1297, 0.4046, 0.7843], ["Ga", 0.7731, 0.1526, 0.8841], ["Ga", 0.5922, 0.0158, 0.6414], ["O", 0.8019, 0.3663, 0.5891], ["O", 0.5627, 0.293, 0.7563], ["O", 0.2947, 0.4895, 0.96], ["Ga", 0.1095, 0.3378, 0.8857], ["O", 0.0083, 0.2788, 0.6208], ["O", 0.9953, 0.3155, 0.7804], ["O", 0.5142, 0.005, 0.4664], ["O", 0.8045, 0.1813, 0.7586], ["O", 0.9113, 0.9745, 0.8143], ["O", 0.9055, 0.0271, 0.9006], ["O", 0.1855, 0.919, 0.6822], ["Ga", 0.3877, 0.3005, 0.7426], ["O", 0.1158, 0.1849, 0.8549], ["O", 0.1222, 0.0921, 0.5313], ["O", 0.6242, 0.6254, 0.9846], ["O", 0.6194, 0.5056, 0.6104], ["O", 0.2748, 0.3082, 0.7852], ["O", 0.9616, 0.2796, 0.9626], ["O", 0.5653, 0.7572, 0.7449], ["Ga", 0.6893, 0.2325, 0.7173], ["Ga", 0.0168, 0.5233, 0.5108], ["O", 0.4408, 0.9548, 0.6646], ["Ga", 0.2012, 0.7744, 0.7109], ["O", 0.3445, 0.7204, 0.5334], ["O", 0.3269, 0.9855, 0.9612], ["O", 0.1942, 0.8354, 0.7655], ["Si", 0.5141, 0.5963, 0.627], ["O", 0.3749, 0.5705, 0.8377], ["O", 0.2025, 0.5565, 0.7786], ["Si", 0.6666, 0.4257, 0.5709], ["O", 0.5607, 0.6299, 0.6747], ["O", 0.3768, 0.8604, 0.424], ["O", 0.5233, 0.5397, 0.4568], ["O", 0.5733, 0.3127, 0.5639], ["O", 0.0242, 0.3461, 0.527], ["Si", 0.9364, 0.6632, 0.7404], ["O", 0.696, 0.8693, 0.6642], ["O", 0.8669, 0.207, 0.8379], ["O", 0.3262, 0.871, 0.8304], ["O", 0.5631, 0.5277, 0.7604], ["O", 0.441, 0.7664, 0.9614], ["O", 0.9227, 0.9703, 0.6568], ["O", 0.8985, 0.3648, 0.4173], ["O", 0.3499, 0.1652, 0.7155], ["O", 0.494, 0.9043, 0.9013], ["O", 0.2181, 0.0542, 0.7867], ["O", 0.4054, 0.1363, 0.8433], ["Si", 0.2154, 0.8229, 0.8611], ["O", 0.9591, 0.8208, 0.9521], ["Si", 0.4308, 0.003, 0.5077], ["Si", 0.3814, 0.8734, 0.9345], ["O", 0.133, 0.1264, 0.9858], ["O", 0.9026, 0.6043, 0.5399], ["O", 0.3437, 0.7029, 0.7086], ["Ga", 0.934, 0.2708, 0.5678], ["Ga", 0.8669, 0.3744, 0.6436], ["Si", 0.4956, 0.5186, 0.862], ["Si", 0.8541, 0.9009, 0.9271], ["Si", 0.2957, 0.4515, 0.6646], ["Ga", 0.4564, 0.046, 0.7115], ["O", 0.4819, 0.9068, 0.5432], ["O", 0.1707, 0.6874, 0.849], ["O", 0.88, 0.852, 0.4354], ["O", 0.8074, 0.4753, 0.9588], ["Si", 0.1452, 0.9702, 0.5032], ["O", 0.6107, 0.1023, 0.6934], ["O", 0.7733, 0.8157, 0.8968], ["Si", 0.7789, 0.0251, 0.5559], ["Si", 0.8599, 0.2801, 0.7944], ["O", 0.4314, 0.1385, 0.5297]]}, "definitions": "The barrier for holes is the channel's valence edge less the insulator's, and that for electrons is the insulator's conduction edge less the channel's. By our own rule, the glass's valence edge passes over one filled level for every 20 anions, which in oxides usually puts it 0.2 to 0.7 eV under the highest, and with nitrogen can put it further. Its conduction edge passes over up to as many empty levels that are spread over fewer than ten atoms.", "notes_on_the_results": {"why_null": "Most of this design's stacks have no gap, so charge can cross their interfaces and pin the line-up. The mean barriers are left null, as are those of each stack with no gap."}, "run_times": ["r²SCAN and HSE06 on the channel's crystal in our DFT code (8 atoms): 26 s on 16 vCPUs (Intel Xeon).", "melt, quench and vibrations of the glass with PET-MAD, 6 runs (121 atoms): 2,472 to 2,570 s each on 4 vCPUs (AMD EPYC).", "r²SCAN relaxation of the glass in our DFT code, 6 runs (121 atoms): 271 to 536 s each on 16 vCPUs (AMD EPYC, Intel Xeon).", "levels of the glass in our DFT code, once with HSE06 and twice with dielectric-dependent PBE0, 6 runs (121 atoms): 306 to 722 s each on 16 vCPUs (AMD EPYC).", "melt and quench of the insulator on the channel with PET-MAD, 10 runs (236 atoms): 532 to 1,524 s each on 16 vCPUs (AMD EPYC, Intel Xeon).", "r²SCAN relaxation of the stack in our DFT code, 10 runs (236 atoms): 128 to 621 s each on 16 vCPUs (AMD EPYC, Intel Xeon)."]}